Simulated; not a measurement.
{"formula": "Ca3Pd4Ge2", "space_group": "C2/m", "property": "plasma frequency and Fermi velocity", "method": {"name": "r²SCAN", "program": "The DFT code and BoltzTraP2 26.3.1", "known_error": "In our tests on 28 metals, its plasma frequencies missed the measured ones by 13% in the median and were mostly too high, most of all in the magnets Fe and FeSn, at 1.7 and 2.6 times the measured."}, "notes": ["BoltzTraP2 interpolated the bands from 2393 irreducible k-points. The sums over the Fermi surface are at 300 K, without spin–orbit coupling. The plasma frequency is Drude's, unscreened. All electrons are taken to have one mean free path λ, which isn't calculated. Correlations that make electrons heavier are left out."], "values": {"plasma_frequency_eV": 4.0, "rms_fermi_velocity_1e5_m_per_s": 5.91, "resistivity_times_mean_free_path_1e-16_ohm_m2": 20.2, "lowest_plasma_frequency_eV": 1.46, "highest_plasma_frequency_eV": 5.96, "resistivity_times_mean_free_path_along_best_axis_1e-16_ohm_m2": 10.4, "resistivity_times_mean_free_path_along_worst_axis_1e-16_ohm_m2": 86.7}, "structure": {"cell": {"a": 10.334, "b": 4.33, "c": 8.522, "beta": 100.77}, "sites": [["Ca", "2a", 0, 0, 0], ["Ca", "4i", 0.3811, 0, 0.6143], ["Pd", "4i", 0.0947, 0, 0.6377], ["Pd", "4i", 0.277, 0, 0.9156], ["Ge", "4i", 0.314, 0, 0.2207]], "relaxed_in": "r²SCAN", "starting_structure": "a calculated one from the Alexandria database"}, "ground_state": {"method": "r²SCAN", "program": "dft", "energy_above_hull_meV_per_atom": 70, "magnetic_order": "none"}, "notes_on_the_results": {"notes": ["The plasma frequency is 5.96 eV along b, 3.20 at 14° from the normal to the ab plane and 1.46 at 14° from a, with a root mean square of 4.00. On their own k-mesh, these sums have 0.36 states per eV and atom at the Fermi level.", "The resistivity times λ is 10.4 × 10⁻¹⁶ Ω m² along b, 24.7 at 13° from the normal to the ab plane and 86.7 at 13° from a, with a harmonic mean of 20.2."]}, "run_times": {"this_property": ["r²SCAN single point with band energies, 8 runs (9 atoms, 240 k-points): from 14 s (bands at 128 k-points) to 35 s (bands at 1,197 k-points) on 16 vCPUs (AMD EPYC), summing to 3.3 min.", "BoltzTraP2, band interpolation and Boltzmann transport, 4 runs (9 atoms, 5 bands): from 3 s (128 irreducible k-points) to 29 s (2,393 irreducible k-points) on 4 vCPUs (AMD EPYC), summing to 41 s.", "Together these used 55 vCPU-minutes."]}}